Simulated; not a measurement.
{"material": "amorphous Zr₀.₇Ti₀.₃O₁.₂₂N₀.₅₂ on monolayer WSe₂", "family": "amorphous insulators on monolayer channels", "design": {"channel": "WSe2", "host": "Zr", "guest": "Ti", "share": 0.3, "nitrogen": 0.3}, "what": "one periodic stack of amorphous Zr₀.₇Ti₀.₃O₁.₂₂N₀.₅₂ and monolayer WSe₂, with two interfaces", "formula": "Ti13W12Zr31H8N24O56Se24", "method": "A stack is periodic, with one perfect trigonal prismatic sheet of 12 formula units between the two faces of a film of the insulator. The film was melted and quenched alone by the learned potential PET-MAD, with every mass set to 25 u, and four hydrogens on each face, which extra anions balance (two H₂O in an oxide). Restraints kept it within 21 Å, the anions apart, and each hydrogen on an anion near its face. That potential, with D3's dispersion, laid the sheet on the film and set the stack's height. Then r²SCAN+rVV10 relaxed its atoms for up to about eight steps at Γ, and r²SCAN at one other k-point lined up the sheet and the film's middle by the potentials at their atoms. The insulator's edges are medians over 6 cells of the glass alone, which PET-MAD quenched and r²SCAN relaxed. They are from PBE0 with 1/ε∞ of exact exchange, in one snapshot of PET-MAD's zero-point and 300 K vibrations. The sheet is cut from the 2H crystal, as r²SCAN+rVV10 relaxes that. Its edges are the free sheet's in HSE06, each moved as spin–orbit coupling moves r²SCAN's. The code is our DFT code, but for the crystal, the spin–orbit shifts and the glass's ε∞, which are VASP's.", "check_against_measurements": {"summary": "This method failed its check, against 20 barriers for holes by photoemission on MoS₂ and WS₂ of one or more layers. A change of insulator was 1.31 eV off (root mean square), where 0.5 was allowed and predicting no change gives 1.28. The values were 1.0 eV off, and the worst, one each of TiO₂ and ZnO, 2.5 eV. Three changes of channel on silica were 0.95 eV off, against 0.57. Six conduction edges by internal photoemission were from 0.4 eV too low to 1.4 eV too high. These figures are from before hydrogen was tethered to the anions in the melt. The channel's gap, which the barrier for electrons subtracts, is unchecked, as are the density, the permittivity and the bonds.", "properties": {}}, "caveats": ["The barriers rest on the dipoles of the film's faces, which the potential and the assumed amount of hydrogen set, and the standard errors leave that out. The potential feels no long-range field, and nothing keeps a film unpolarised. So a stack's barriers are for the film's middle, between faces whose own can differ by 2 eV. An insulator that is grown on a sheet may meet it quite differently, and its screening of the sheet's gap isn't included.", "A stack has a gap if r²SCAN gives it over 0.3 eV at its one k-point. The others are averaged in, and the mean is unsound if they are the majority.", "By our own rule, a cell is partly crystallised if its cations' strongest Bragg peak is over half a perfect crystal's. Glassy ones have 0.15 to 0.4 of it, and some lie between.", "The hybrid's gaps of these glasses can miss those of real films by about 2 eV either way. Silica's is 9.9 eV against a measured 8.9 (Afanas'ev and Stesmans, 2000).", "The quick quench leaves defects in some films, such as molecules of water, or silicon with under four anions."], "this_stack": {"electron_barrier_ev": 0.808, "hole_barrier_ev": 1.148, "r2scan_gap_at_one_k_point_ev": 2.2}, "mean_of_all_stacks": {"electron_barrier_ev": 0.474, "hole_barrier_ev": 1.478, "percent_with_a_gap": 100.0}, "partly_crystallised": false, "strongest_bragg_peak_of_the_cations": 0.202, "closest_pair_across_without_hydrogen": {"atoms": "Se–O", "angstrom": 2.84}, "hydrogens_on_no_anion": 0, "oxygens_with_two_or_more_hydrogens": 0, "quench_ps": 13.8, "structure_from_learned_potential": {"lattice_angstrom": [[11.424, 0.0, 0.0], [-5.712, 9.894, 0.0], [0.0, 0.0, 24.912]], "sites_fractional": [["W", 0.1944, 0.6828, 0.0645], ["Se", 0.8607, 0.3491, 0.9985], ["Se", 0.8623, 0.3506, 0.1323], ["W", 0.3609, 0.0159, 0.0649], ["Se", 0.0277, 0.6822, 0.9977], ["Se", 0.0285, 0.6827, 0.1317], ["W", 0.1924, 0.1807, 0.0647], ["Se", 0.8623, 0.8498, 0.9984], ["Se", 0.8617, 0.8495, 0.1318], ["W", 0.3606, 0.5168, 0.0641], ["Se", 0.0267, 0.1826, 0.9981], ["Se", 0.0281, 0.1833, 0.1317], ["W", 0.5279, 0.8512, 0.0654], ["Se", 0.194, 0.5159, 0.9976], ["Se", 0.1952, 0.5168, 0.131], ["W", 0.5295, 0.3492, 0.0644], ["Se", 0.1942, 0.0154, 0.998], ["Se", 0.1939, 0.0156, 0.1315], ["W", 0.6963, 0.6829, 0.0651], ["Se", 0.3598, 0.3477, 0.9987], ["Se", 0.362, 0.3491, 0.1295], ["W", 0.8613, 0.0165, 0.0652], ["Se", 0.5302, 0.6857, 0.9988], ["Se", 0.5275, 0.6822, 0.1312], ["W", 0.6941, 0.1844, 0.066], ["Se", 0.3616, 0.8497, 0.9981], ["Se", 0.3602, 0.849, 0.1318], ["W", 0.8619, 0.5164, 0.0651], ["Se", 0.5281, 0.1822, 0.998], ["Se", 0.5264, 0.1829, 0.1321], ["W", 0.0281, 0.8486, 0.0648], ["Se", 0.6964, 0.5166, 0.9982], ["Se", 0.6945, 0.5157, 0.1317], ["W", 0.0279, 0.35, 0.0649], ["Se", 0.6945, 0.0196, 1.0], ["Se", 0.6948, 0.0168, 0.1324], ["O", 0.6689, 0.3981, 0.3996], ["O", 0.6948, 0.914, 0.6329], ["O", 0.4823, 0.2159, 0.7131], ["Zr", 0.2778, 0.3896, 0.4895], ["O", 0.5255, 0.9258, 0.7827], ["Zr", 0.2008, 0.106, 0.8122], ["O", 0.9203, 0.3344, 0.5755], ["O", 0.002, 0.6173, 0.5989], ["N", 0.3811, 0.3195, 0.4396], ["Ti", 0.8727, 0.2329, 0.7562], ["N", 0.3142, 0.7186, 0.4216], ["N", 0.7038, 0.5108, 0.7254], ["N", 0.4832, 0.8454, 0.3339], ["O", 0.5895, 0.582, 0.3839], ["O", 0.1852, 0.1313, 0.6624], ["O", 0.4869, 0.5806, 0.8044], ["Zr", 0.5616, 0.6429, 0.542], ["O", 0.287, 0.2328, 0.3258], ["Zr", 0.7066, 0.0, 0.4756], ["Zr", 0.88, 0.5737, 0.6645], ["Ti", 0.563, 0.4458, 0.4344], ["Zr", 0.6597, 0.2239, 0.4206], ["Ti", 0.4383, 0.6048, 0.6609], ["N", 0.7718, 0.1238, 0.3931], ["Zr", 0.7204, 0.2912, 0.5554], ["N", 0.4864, 0.7722, 0.8683], ["O", 0.2117, 0.5782, 0.6822], ["Zr", 0.7963, 0.4999, 0.7904], ["O", 0.0329, 0.8735, 0.5565], ["O", 0.2211, 0.6841, 0.7815], ["Zr", 0.9964, 0.4531, 0.4911], ["Zr", 0.0583, 0.0266, 0.4929], ["N", 0.495, 0.9655, 0.6665], ["N", 0.2624, 0.0175, 0.4854], ["O", 0.4398, 0.6981, 0.5985], ["Ti", 0.2382, 0.3556, 0.3092], ["N", 0.3941, 0.4512, 0.5643], ["O", 0.6837, 0.1643, 0.7458], ["O", 0.6882, 0.5981, 0.4808], ["O", 0.711, 0.414, 0.6206], ["N", 0.983, 0.629, 0.7439], ["Zr", 0.3973, 0.9241, 0.3926], ["O", 0.9082, 0.0722, 0.4858], ["O", 0.1759, 0.2051, 0.5376], ["Ti", 0.0898, 0.9536, 0.6335], ["O", 0.8954, 0.3857, 0.791], ["N", 0.5078, 0.7312, 0.7191], ["O", 0.8269, 0.0803, 0.7984], ["N", 0.4341, 0.588, 0.471], ["O", 0.7294, 0.0929, 0.5592], ["O", 0.9471, 0.996, 0.6142], ["Ti", 0.9108, 0.9634, 0.7793], ["N", 0.5317, 0.0216, 0.4583], ["Zr", 0.1482, 0.8207, 0.7588], ["O", 0.833, 0.481, 0.5183], ["O", 0.2446, 0.3918, 0.2378], ["O", 0.9228, 0.818, 0.4671], ["Zr", 0.0964, 0.488, 0.6131], ["Zr", 0.6567, 0.675, 0.7462], ["O", 0.8432, 0.1419, 0.6867], ["O", 0.607, 0.3267, 0.8177], ["O", 0.2195, 0.9176, 0.3816], ["O", 0.6122, 0.0916, 0.8611], ["O", 0.3295, 0.5284, 0.3461], ["O", 0.1274, 0.6557, 0.335], ["O", 0.901, 0.7282, 0.3627], ["Ti", 0.2836, 0.2962, 0.6013], ["N", 0.6152, 0.6256, 0.6573], ["Zr", 0.4715, 0.6773, 0.3943], ["Zr", 0.4106, 0.7176, 0.7896], ["O", 0.2037, 0.917, 0.6911], ["O", 0.9496, 0.439, 0.6791], ["Zr", 0.6391, 0.962, 0.7094], ["O", 0.808, 0.2638, 0.4789], ["Zr", 0.8869, 0.6756, 0.5291], ["Ti", 0.0781, 0.5198, 0.7352], ["Zr", 0.628, 0.7023, 0.8781], ["Zr", 0.7731, 0.7367, 0.4127], ["N", 0.8083, 0.8653, 0.7186], ["Zr", 0.5442, 0.3968, 0.6685], ["Zr", 0.3421, 0.7036, 0.5036], ["O", 0.9901, 0.5234, 0.4166], ["O", 0.3129, 0.0084, 0.797], ["Zr", 0.5299, 0.1266, 0.7943], ["Zr", 0.0594, 0.7239, 0.3919], ["O", 0.6764, 0.8425, 0.4116], ["Ti", 0.1929, 0.8678, 0.5315], ["O", 0.7621, 0.7223, 0.5714], ["Zr", 0.143, 0.5093, 0.3742], ["O", 0.7211, 0.6056, 0.829], ["O", 0.9373, 0.7803, 0.656], ["N", 0.0926, 0.0908, 0.4156], ["O", 0.0356, 0.8907, 0.7923], ["N", 0.0741, 0.3208, 0.337], ["O", 0.0775, 0.71, 0.4891], ["Zr", 0.3958, 0.0738, 0.6541], ["Ti", 0.6618, 0.9641, 0.8499], ["O", 0.7297, 0.9085, 0.903], ["N", 0.1042, 0.3736, 0.4461], ["Ti", 0.4427, 0.0753, 0.5095], ["Zr", 0.9029, 0.148, 0.6117], ["Zr", 0.4803, 0.4034, 0.8353], ["Zr", 0.2881, 0.1412, 0.3938], ["N", 0.0244, 0.0515, 0.8609], ["N", 0.3595, 0.8761, 0.5417], ["O", 0.4714, 0.1278, 0.3772], ["O", 0.5129, 0.5058, 0.9017], ["O", 0.5769, 0.2618, 0.4941], ["O", 0.5294, 0.1165, 0.5802], ["N", 0.1783, 0.5336, 0.5362], ["Zr", 0.9878, 0.1954, 0.406], ["Ti", 0.1729, 0.277, 0.7008], ["O", 0.0723, 0.347, 0.7449], ["Zr", 0.5421, 0.9266, 0.5877], ["N", 0.1052, 0.3021, 0.6337], ["N", 0.3558, 0.4075, 0.6789], ["O", 0.4233, 0.2532, 0.6133], ["O", 0.3515, 0.2096, 0.8747], ["O", 0.245, 0.9887, 0.5967], ["O", 0.3118, 0.296, 0.7884], ["N", 0.5801, 0.829, 0.5184], ["O", 0.708, 0.8243, 0.8104], ["Ti", 0.7863, 0.8156, 0.6412], ["O", 0.0643, 0.1126, 0.7537], ["H", 0.4118, 0.7951, 0.305], ["H", 0.7387, 0.0631, 0.36], ["H", 0.3072, 0.3846, 0.2139], ["H", 0.5713, 0.9059, 0.3143], ["H", 0.4376, 0.7824, 0.9007], ["H", 0.3671, 0.1815, 0.9093], ["H", 0.007, 0.1248, 0.8752], ["H", 0.9931, 0.9799, 0.8902]]}, "structure_after_r2scan": {"lattice_angstrom": [[11.424, 0.0, 0.0], [-5.712, 9.894, 0.0], [0.0, 0.0, 24.912]], "sites_fractional": [["W", 0.2299, 0.7094, 0.0664], ["Se", 0.8963, 0.3762, 0.0001], ["Se", 0.8975, 0.3776, 0.1342], ["W", 0.3968, 0.0438, 0.067], ["Se", 0.0632, 0.7097, 0.9995], ["Se", 0.0639, 0.7096, 0.134], ["W", 0.2277, 0.2079, 0.0677], ["Se", 0.8973, 0.8771, 0.9998], ["Se", 0.8961, 0.8761, 0.1338], ["W", 0.3952, 0.5422, 0.0665], ["Se", 0.0629, 0.2096, 0.9999], ["Se", 0.0614, 0.2093, 0.1343], ["W", 0.5646, 0.8783, 0.0665], ["Se", 0.2293, 0.5424, 0.9992], ["Se", 0.23, 0.5437, 0.1338], ["W", 0.564, 0.3763, 0.0666], ["Se", 0.2295, 0.0428, 0.0003], ["Se", 0.2294, 0.0419, 0.1344], ["W", 0.7305, 0.7092, 0.0666], ["Se", 0.3938, 0.3731, 0.0008], ["Se", 0.3978, 0.3763, 0.1328], ["W", 0.8956, 0.0433, 0.0668], ["Se", 0.5629, 0.7096, 0.0003], ["Se", 0.5632, 0.7097, 0.1332], ["W", 0.7297, 0.2106, 0.0676], ["Se", 0.3969, 0.8775, 0.9997], ["Se", 0.3968, 0.8763, 0.1335], ["W", 0.897, 0.5437, 0.0669], ["Se", 0.5637, 0.2098, 0.9995], ["Se", 0.5627, 0.2101, 0.1343], ["W", 0.0631, 0.8757, 0.067], ["Se", 0.7305, 0.5424, 0.9994], ["Se", 0.7303, 0.5433, 0.1338], ["W", 0.0636, 0.3767, 0.067], ["Se", 0.7307, 0.0468, 0.0003], ["Se", 0.7296, 0.0433, 0.1344], ["O", 0.6636, 0.3878, 0.3975], ["O", 0.6866, 0.9088, 0.6323], ["O", 0.4734, 0.2086, 0.7136], ["Zr", 0.2681, 0.3744, 0.4868], ["O", 0.5157, 0.9229, 0.782], ["Zr", 0.1923, 0.1052, 0.8118], ["O", 0.9079, 0.326, 0.5745], ["O", 0.9861, 0.6128, 0.5961], ["N", 0.3735, 0.3072, 0.4386], ["Ti", 0.8638, 0.2291, 0.7548], ["N", 0.3029, 0.7059, 0.4216], ["N", 0.6949, 0.5051, 0.7242], ["N", 0.4726, 0.8309, 0.3336], ["O", 0.5783, 0.5678, 0.3865], ["O", 0.1748, 0.1262, 0.6609], ["O", 0.4776, 0.5775, 0.8054], ["Zr", 0.5532, 0.6345, 0.542], ["O", 0.2786, 0.2206, 0.3252], ["Zr", 0.6994, 0.9921, 0.4745], ["Zr", 0.8685, 0.5688, 0.6634], ["Ti", 0.5582, 0.4287, 0.4365], ["Zr", 0.6514, 0.212, 0.4175], ["Ti", 0.4278, 0.6004, 0.6609], ["N", 0.765, 0.1119, 0.3917], ["Zr", 0.7082, 0.285, 0.5546], ["N", 0.4788, 0.7711, 0.8677], ["O", 0.2007, 0.5721, 0.6809], ["Zr", 0.7869, 0.4958, 0.7895], ["O", 0.0246, 0.8665, 0.5566], ["O", 0.2092, 0.6779, 0.7806], ["Zr", 0.9815, 0.432, 0.4901], ["Zr", 0.0433, 0.0143, 0.494], ["N", 0.4886, 0.9621, 0.6655], ["N", 0.2551, 0.0116, 0.4846], ["O", 0.4262, 0.6881, 0.5971], ["Ti", 0.233, 0.3457, 0.3085], ["N", 0.3843, 0.4409, 0.5633], ["O", 0.6758, 0.1621, 0.745], ["O", 0.6777, 0.5852, 0.4824], ["O", 0.6992, 0.407, 0.6192], ["N", 0.9728, 0.6256, 0.7422], ["Zr", 0.3874, 0.9107, 0.3921], ["O", 0.9012, 0.0685, 0.4871], ["O", 0.1666, 0.1957, 0.537], ["Ti", 0.0812, 0.9467, 0.633], ["O", 0.8905, 0.3856, 0.7884], ["N", 0.4987, 0.7268, 0.7197], ["O", 0.8173, 0.0764, 0.7967], ["N", 0.422, 0.5763, 0.4719], ["O", 0.7175, 0.0853, 0.5588], ["O", 0.937, 0.9885, 0.6124], ["Ti", 0.902, 0.96, 0.7782], ["N", 0.5244, 0.0138, 0.4571], ["Zr", 0.1383, 0.817, 0.7593], ["O", 0.8237, 0.4697, 0.5153], ["O", 0.2449, 0.3829, 0.2367], ["O", 0.9021, 0.8117, 0.4703], ["Zr", 0.0851, 0.4797, 0.6125], ["Zr", 0.6473, 0.6714, 0.7464], ["O", 0.8335, 0.1364, 0.6857], ["O", 0.596, 0.3221, 0.8179], ["O", 0.2109, 0.906, 0.3807], ["O", 0.6057, 0.0882, 0.8603], ["O", 0.3211, 0.5155, 0.3462], ["O", 0.1173, 0.6438, 0.3346], ["O", 0.8916, 0.7157, 0.3658], ["Ti", 0.2728, 0.287, 0.5996], ["N", 0.6034, 0.6189, 0.6575], ["Zr", 0.4622, 0.6642, 0.3943], ["Zr", 0.3996, 0.7148, 0.7896], ["O", 0.1964, 0.9155, 0.6921], ["O", 0.9403, 0.4367, 0.677], ["Zr", 0.6308, 0.9583, 0.7093], ["O", 0.793, 0.2466, 0.4777], ["Zr", 0.8781, 0.665, 0.5294], ["Ti", 0.0666, 0.5159, 0.7346], ["Zr", 0.6197, 0.7005, 0.8776], ["Zr", 0.7601, 0.724, 0.4138], ["N", 0.7988, 0.8601, 0.7178], ["Zr", 0.5325, 0.39, 0.6684], ["Zr", 0.3298, 0.6905, 0.504], ["O", 0.9837, 0.5118, 0.4169], ["O", 0.304, 0.0071, 0.7977], ["Zr", 0.5202, 0.123, 0.7933], ["Zr", 0.0508, 0.7123, 0.3929], ["O", 0.6646, 0.8313, 0.4109], ["Ti", 0.184, 0.8613, 0.531], ["O", 0.7528, 0.7102, 0.5732], ["Zr", 0.135, 0.5, 0.3734], ["O", 0.7107, 0.603, 0.8264], ["O", 0.9302, 0.7774, 0.6566], ["N", 0.0838, 0.0791, 0.4159], ["O", 0.0267, 0.8886, 0.7922], ["N", 0.0677, 0.3117, 0.3351], ["O", 0.0656, 0.7122, 0.4857], ["Zr", 0.3863, 0.0669, 0.6541], ["Ti", 0.6554, 0.9622, 0.8496], ["O", 0.7216, 0.9061, 0.904], ["N", 0.0944, 0.3587, 0.4444], ["Ti", 0.4344, 0.069, 0.5073], ["Zr", 0.8885, 0.1375, 0.6101], ["Zr", 0.4716, 0.4006, 0.8359], ["Zr", 0.2779, 0.1277, 0.3931], ["N", 0.0128, 0.0477, 0.8598], ["N", 0.3495, 0.8669, 0.5401], ["O", 0.4619, 0.1155, 0.3763], ["O", 0.5128, 0.5077, 0.9028], ["O", 0.5672, 0.2577, 0.4913], ["O", 0.517, 0.1089, 0.578], ["N", 0.1615, 0.5242, 0.5348], ["Zr", 0.9821, 0.1837, 0.4027], ["Ti", 0.1617, 0.2719, 0.6991], ["O", 0.0622, 0.3421, 0.7426], ["Zr", 0.5313, 0.919, 0.5867], ["N", 0.0926, 0.2943, 0.6317], ["N", 0.345, 0.4029, 0.6778], ["O", 0.4132, 0.2453, 0.6139], ["O", 0.335, 0.2125, 0.8762], ["O", 0.236, 0.9792, 0.5968], ["O", 0.3075, 0.2931, 0.7869], ["N", 0.5735, 0.8216, 0.5187], ["O", 0.7002, 0.8231, 0.81], ["Ti", 0.7791, 0.8123, 0.64], ["O", 0.0561, 0.1103, 0.7529], ["H", 0.4048, 0.7806, 0.3036], ["H", 0.7309, 0.0492, 0.3591], ["H", 0.3119, 0.373, 0.2165], ["H", 0.5631, 0.8909, 0.3156], ["H", 0.4349, 0.7864, 0.9005], ["H", 0.337, 0.1853, 0.9126], ["H", 0.9914, 0.1159, 0.8766], ["H", 0.9807, 0.9705, 0.8866]]}, "definitions": "The barrier for holes is the channel's valence edge less the insulator's, and that for electrons is the insulator's conduction edge less the channel's. By our own rule, the glass's valence edge passes over one filled level for every 20 anions, which in oxides usually puts it 0.2 to 0.7 eV under the highest, and with nitrogen can put it further. Its conduction edge passes over up to as many empty levels that are spread over fewer than ten atoms.", "run_times": ["r²SCAN and HSE06 on the channel in our DFT code, 2 runs (3 to 12 atoms): 24 to 45 s each on 16 vCPUs (AMD EPYC, Intel Xeon).", "melt, quench and vibrations of the glass with PET-MAD, 6 runs (104 atoms): 1,508 to 2,267 s each on 4 vCPUs (AMD EPYC).", "r²SCAN relaxation of the glass in our DFT code, 6 runs (104 atoms): 190 to 417 s each on 16 vCPUs (AMD EPYC).", "levels of the glass in our DFT code, once with HSE06 and twice with dielectric-dependent PBE0, 6 runs (104 atoms): 248 to 750 s each on 16 vCPUs (AMD EPYC).", "melt and quench of the film with PET-MAD, 16 runs (132 atoms): 937 to 2,242 s each on 4 vCPUs (AMD EPYC, Intel Xeon).", "relaxation of the sheet on the film with PET-MAD and D3, 16 runs (168 atoms): 488 to 747 s each on 4 vCPUs (AMD EPYC).", "r²SCAN+rVV10 relaxation of the stack in our DFT code, 16 runs (168 atoms): 100 to 163 s each on 16 vCPUs (AMD EPYC)."]}